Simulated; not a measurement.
{"formula": "C11H14BrNO3", "space_group": "P2_1", "property": "orbital make-up of the electronic states", "method": {"name": "r²SCAN+rVV10, with Löwdin's projections of the states", "program": "our DFT code", "known_error": "In our tests on 61 crystals, our DFT code and VASP agreed within 0.05 eV on a centre and 1 point on a share nine times in ten, but another choice of orbitals often changes a share by 10 to 60% of itself, and typically moves a centre by 0.1 eV, or by 0.3 for an early metal's d and 0.7 for a metal's p."}, "notes": ["Our DFT code projects the states on free atoms' orbitals, made orthogonal by Löwdin's method, and our own script averages over energy, so counts and shares are approximate.", "A shell's centre is the mean energy of the middle 80% of its filled states, over all its element's atoms, and its marks are the means around their 10% and 90% points. Its count includes its share of the bonds, so a formally empty shell has one too.", "What a shell has below the lowest energy that is counted, as in the 2s bands of N, O and F, is left out, so its count can be short.", "Energies are from the valence-band top, and states are counted down to −12 eV. A shell may have gaps between its marks, so its centre is a mean and needn't be a level. Weight in a distant band can pull a mark far out, and the centre too.", "The shares of the highest filled and the lowest empty state are means over any states that are degenerate with them. Those within 0.3 eV can differ, since a flatter band nearby can outweigh that state.", "The rest of the states lies in shells that aren't named, such as most elements' outer s, or in no orbital, as between the atoms.", "These states are calculated without spin–orbit coupling, which would split Br 4p.", "The remaining notes are on the crystal's structure and ground state.", "In a crystal of molecules, the gap in r²SCAN+rVV10 was typically 35 to 45% narrower than by G₀W₀ in our tests."], "structure": {"cell": {"a": 9.877, "b": 5.746, "c": 11.306, "beta": 114.67}, "sites": [["C", "2a", 0.0332, 0, 0.1817], ["C", "2a", 0.0504, 0.7428, 0.214], ["C", "2a", 0.09, 0.0348, 0.6973], ["C", "2a", 0.1769, 0.06, 0.8442], ["C", "2a", 0.1788, 0.0848, 0.6184], ["C", "2a", 0.2017, 0.6518, 0.2339], ["C", "2a", 0.2553, 0.3215, 0.6504], ["C", "2a", 0.2908, 0.2507, 0.8776], ["C", "2a", 0.3287, 0.3648, 0.7939], ["C", "2a", 0.366, 0.337, 0.5867], ["C", "2a", 0.4318, 0.5659, 0.5997], ["H", "2a", 0.041, 0.8609, 0.6729], ["H", "2a", 0.048, 0.0316, 0.0927], ["H", "2a", 0.0768, 0.5602, 0.8317], ["H", "2a", 0.0732, 0.9261, 0.448], ["H", "2a", 0.1173, 0.098, 0.2611], ["H", "2a", 0.1694, 0.4548, 0.6048], ["H", "2a", 0.2102, 0.4656, 0.2539], ["H", "2a", 0.2205, 0.6826, 0.1468], ["H", "2a", 0.2304, 0.898, 0.892], ["H", "2a", 0.2653, 0.9496, 0.6437], ["H", "2a", 0.2871, 0.7431, 0.3157], ["H", "2a", 0.3076, 0.2973, 0.483], ["H", "2a", 0.4137, 0.499, 0.8289], ["H", "2a", 0.4544, 0.2072, 0.6284], ["O", "2a", 0.0263, 0.7028, 0.3305], ["O", "2a", 0.0615, 0.1077, 0.885], ["O", "2a", 0.0868, 0.0836, 0.4835], ["N", "2a", 0.4811, 0.7515, 0.6123], ["Br", "2a", 0.3811, 0.327, 0.0581]], "relaxed_in": "r²SCAN+rVV10", "starting_structure": "a measured one from the Crystallography Open Database"}, "values": {"filled_shells": {"C 2p": {"electrons_per_atom": 2.7, "centre_eV": -4.68, "lower_mark_eV": -8.6, "upper_mark_eV": -1.5}, "H 1s": {"electrons_per_atom": 0.7, "centre_eV": -4.93, "lower_mark_eV": -9.9, "upper_mark_eV": -2.0}, "O 2p": {"electrons_per_atom": 4.6, "centre_eV": -3.45, "lower_mark_eV": -8.4, "upper_mark_eV": -0.4}, "N 2p": {"electrons_per_atom": 3.5, "centre_eV": -2.78, "lower_mark_eV": -4.1, "upper_mark_eV": -2.0}, "Br 4p": {"electrons_per_atom": 5.0, "centre_eV": -1.8, "lower_mark_eV": -5.0, "upper_mark_eV": -0.2}}, "shares_within_0.3_eV_of_the_valence_band_top_percent": {"C 2p": 40, "O 2p": 33, "Br 4p": 19, "H 1s": 5, "the rest": 3}, "shares_within_0.3_eV_of_the_conduction_band_bottom_percent": {"C 2p": 74, "H 1s": 8, "Br 4p": 3, "O 2p": 2, "N 2p": 1, "the rest": 12}, "shares_of_the_highest_filled_state_percent": {"C 2p": 46, "O 2p": 24, "Br 4p": 23, "H 1s": 5, "N 2p": 1, "the rest": 2}, "shares_of_the_lowest_empty_state_percent": {"C 2p": 74, "H 1s": 8, "Br 4p": 3, "O 2p": 2, "the rest": 13}}, "ground_state": {"method": "r²SCAN+rVV10", "program": "our DFT code", "energy_above_hull_meV_per_atom": 271, "magnetic_order": "none"}, "notes_on_the_results": {"notes": ["The remaining notes are on the crystal's structure and ground state.", "Its volume ends 6% smaller than in the measured structure from which it began. The calculation leaves out thermal and zero-point expansion."]}, "run_times": {"this_property": ["Our DFT code, r²SCAN+rVV10 single point with density of states (60 atoms, 45 k-points, 420-point k-mesh for the density of states): 3.2 min on 16 vCPUs (AMD EPYC)."]}}